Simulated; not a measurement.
{"formula": "Ca6PdAu5", "space_group": "Cmmm", "property": "relaxed structure and formation energy", "method": {"name": "r²SCAN", "program": "dft", "known_error": "On alloys and other crystals with few anions or none in our tests, it missed measured formation enthalpies by 0.05 eV per atom and volumes by 1.5% on average. Its competing phases and elements may have used any of our builds. Put on one zero, their energies agreed within 0.13 meV per atom in nine of ten, but about one magnetic run in fifty ended in another state."}, "notes": ["A learned potential took the relaxation's first steps, and DFT finished it. No distortion of lower symmetry was looked for, except any that an order of spins or orbitals brings, so the crystal may be unstable against one.", "The values with spin–orbit coupling rest on a further run, with no atom moved. All the others leave it out.", "The hull is built from a list of measured and predicted phases of these elements, in the same method. Most of those were relaxed by a learned potential and then loosely by DFT, which in a few left the potential's cell as it was.", "In our tests the cohesive energies of 22 transition metals missed by 0.4 eV per atom on average, and a compound carries its elements' errors in proportion.", "The states at the Fermi level are averaged over about 0.1 eV.", "A label such as Ca1 counts that element's sites, in the structure's order.", "The formation energy is relative to fcc Ca, fcc Pd (ferromagnetic in r²SCAN, unlike the real metal; the moments lower that metal by about 10 meV per Pd atom) and fcc Au.", "Our list of phases has no other structure of this formula, so none was compared."], "values": {"formation_energy_eV_per_atom": -0.792, "energy_above_hull_meV_per_atom": 38, "cohesive_energy_eV_per_atom": 3.6, "band_gap_eV": 0.0, "states_at_fermi_level_per_eV_per_atom": 0.62, "unenhanced_sommerfeld_coefficient_mJ_per_K2_per_mol_of_atoms": 1.47, "density_g_per_cm3": 7.98, "volume_Å3_per_atom": 23.09, "magnetic_order": "none", "formation_energy_with_spin_orbit_eV_per_atom": -0.794, "band_gap_with_spin_orbit_eV": 0.0, "states_at_fermi_level_with_spin_orbit_per_eV_per_atom": 0.54, "dimensions_of_bonding": 3, "is_polar": false, "nearest_neighbours_Å": {"Ca–Au": 3.06, "Ca–Pd": 3.09}, "neighbours": {"Ca1": "6 Au (2 at 3.06, 2 at 3.11 and 2 at 3.13 Å), 2 Pd at 3.10 Å and 6 Ca (4 at 3.57, 1 at 3.58 and 1 at 3.62 Å)", "Ca2": "1 Pd at 3.09 Å, 7 Au (3 at 3.10, 3 at 3.11 and 1 at 3.15 Å) and 6 Ca (3 at 3.57, 2 at 3.60 and 1 at 3.62 Å)", "Pd": "8 Ca (4 at 3.09 and 4 at 3.10 Å) and 6 Au (4 at 3.55 and 2 at 3.60 Å)", "Au1": "8 Ca (4 at 3.10 and 4 at 3.11 Å), 4 Au at 3.59 Å and 2 Pd at 3.60 Å", "Au2": "8 Ca (2 at 3.06, 4 at 3.10 and 2 at 3.15 Å), 2 Pd at 3.55 Å and 4 Au (2 at 3.60 and 2 at 3.65 Å)", "Au3": "8 Ca (6 at 3.11 and 2 at 3.13 Å) and 6 Au (2 at 3.56, 2 at 3.59 and 2 at 3.60 Å)"}, "lowest_mixture_of_other_formulas": [{"formula": "CaAu", "space_group": "P2_1/m", "share_of_atoms": 0.667, "formation_energy_eV_per_atom": -0.853, "structure_is_by_analogy": true}, {"formula": "Ca2PdAu", "space_group": "P2_1/m", "share_of_atoms": 0.333, "formation_energy_eV_per_atom": -0.785, "structure_is_from": "Alexandria"}], "energy_above_that_mixture_meV_per_atom": 38}, "structure": {"cell": {"a": 5.066, "b": 15.198, "c": 7.198}, "sites": [["Ca", "4k", 0, 0, 0.2485], ["Ca", "8n", 0, 0.3343, 0.2483], ["Pd", "2b", 0.5, 0, 0], ["Au", "2c", 0.5, 0, 0.5], ["Au", "4i", 0, 0.1634, 0], ["Au", "4j", 0, 0.1677, 0.5]], "relaxed_in": "r²SCAN", "before_relaxation": {"source": "a calculated one from the Alexandria database", "space_group": "Cmmm", "cell": {"a": 5.108, "b": 15.265, "c": 7.318}, "sites": [["Ca", "4k", 0, 0, 0.2476], ["Ca", "8n", 0, 0.3348, 0.248], ["Pd", "2b", 0.5, 0, 0], ["Au", "2c", 0.5, 0, 0.5], ["Au", "4i", 0, 0.1647, 0], ["Au", "4j", 0, 0.1679, 0.5]]}}, "notes_on_the_results": {"notes": ["The relaxed crystal is itself among the listed phases, one from Alexandria.", "No lower state came from starting with parallel or opposed spins."]}, "run_times": {"relaxation_and_ground_state": ["The learned potential PET-MAD, first guess at the structure, which DFT may not use (12 atoms): 18 s on 4 vCPUs (AMD EPYC).", "r²SCAN single point, 9 runs (12 atoms): from 16 s (160 k-points, light settings) to 46 s (144 k-points, spin-polarised, light settings) on 4 vCPUs (AMD EPYC), summing to 4.3 min.", "r²SCAN single point, 4 runs: from 12 s (12 atoms, 320 k-points) to 26 s (24 atoms, 72 k-points, spin-polarised, light settings) on 16 vCPUs (AMD EPYC), summing to 78 s.", "r²SCAN relaxation (12 atoms, 144 k-points, 4 steps): 11 s on 16 vCPUs (AMD EPYC).", "r²SCAN single point with band energies (12 atoms, 160 k-points, bands at 152 k-points): 27 s on 16 vCPUs (AMD EPYC).", "r²SCAN single point with density of states (12 atoms, 72 k-points, 576-point k-mesh for the density of states): 12 s on 16 vCPUs (AMD EPYC).", "r²SCAN+SOC single point with density of states (12 atoms, 72 k-points, 576-point k-mesh for the density of states): 48 s on 16 vCPUs (AMD EPYC).", "Together these used 65 vCPU-minutes."]}}